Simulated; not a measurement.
{"formula": "InSiSe3", "space_group": "P-31m", "property": "point defect", "of": {"defect": "Br on Se's site"}, "method": {"name": "HSE06 supercell at one k-point, with the atoms held where r²SCAN+rVV10 left them after a search in PBEsol, and corrected for its size", "program": "VASP 6.6.1, with our DFT code for the band gap and the permittivities, and pydefect 0.10.1 for the correction", "known_error": "Twenty donors' levels were 0.13 eV from measured ones on average, but the eight deeper than 0.1 eV were 0.3 off and the worst 1.2."}, "notes": ["Charges from +1 to −1 were calculated, in a supercell of 60 atoms whose images lie 11.3 Å apart. There, at one mean-value k-point, away from Γ, VASP relaxed ten defect structures with PBEsol, and then, with r²SCAN+rVV10, the best at each charge that the defect held. A relaxation stops, often at its first step in the second functional, once it is predicted to gain under 4 meV more in the first or 8 meV in the second, and that gain is counted. One that runs out of steps may have up to 50 meV left. The size correction (after Kumagai and Oba) uses a static permittivity of 6.4 to 16.7 by axis.", "Only the nearest neighbours are listed, so longer bonds may be left out.", "A shallow level's depth isn't the hybrid's own, since the model takes its mass and permittivity from the study in r²SCAN.", "The remaining notes are on the crystal's structure and ground state.", "The gap in r²SCAN+rVV10 is typically 20 to 30% too narrow, by our tests."], "structure": {"cell": {"a": 6.519, "c": 6.788}, "sites": [["In", "2c", "1/3", "2/3", 0], ["Si", "2e", 0, 0, 0.1677], ["Se", "6k", 0.3362, 0, 0.2608]], "relaxed_in": "r²SCAN+rVV10", "starting_structure": "a calculated one, made by putting other elements into a structure from the Materials Project or the Crystallography Open Database and relaxing it with the learned potential PET-OMat"}, "values": {"host_band_gap_eV": 1.64, "stable_charges": [1, 0], "further_charges_may_be_stable": true, "transition_levels": [{"charges": "+1/0", "above_valence_band_eV": 1.62, "below_conduction_band_eV": 0.01, "kind": "shallow donor"}]}, "ground_state": {"method": "r²SCAN+rVV10", "program": "our DFT code", "energy_above_hull_meV_per_atom": 0, "magnetic_order": "none"}, "notes_on_the_results": {"notes": ["VASP then ran HSE06 on four of the defect's structures and on the perfect cell, with the atoms held. Those are the states that were stable in r²SCAN or might become so, and the hybrid hasn't tested any other charge. The valence-band top is the perfect cell's highest level, moved by r²SCAN's step from its k-point to the true top, and the gap of 1.6 eV is HSE06's by our DFT code.", "As the Fermi level rises through the gap, the defect's charge goes from +1 to 0. (+1/0) is shallow: no deeper state of its electron was found, and a hydrogen-like model with a calculated band mass of 0.16 free-electron masses binds it by roughly 0.015 eV. No negative state was found to be stable in the gap (but no starting structure put a second electron into the first one's distortion).", "Counting from the valence-band top, the study from r²SCAN+rVV10's energies, in the same gap, has (+1/0) at 1.58 eV. That study's energy at a charge of 0 isn't plain r²SCAN's, whose self-interaction tends to spread a carrier. The trapped electron's energy is taken from its orbital, as calculated in the same structure without that carrier. Not all of that study's levels are settled.", "At a charge of +1, it has 1 Si at 2.29 Å, where Se had 1 Si at 2.28 Å.", "At a charge of −1 the extra electrons spread widely from each of the search's usual starting structures that settled in PBEsol, whose conduction band lies too low. So four distorted starting structures were relaxed again at a k-point where that band lies 0.39 eV higher. The lowest structure that kept those electrons localised was relaxed in r²SCAN+rVV10 at the usual k-point, and kept them there too."]}, "run_times": {"this_property": ["Our DFT code, r²SCAN single point, 2 runs (10 atoms): 7 s (4×4×4 k-mesh) and 15 s (192 k-points) on 4 vCPUs (Intel Xeon).", "Our DFT code, r²SCAN single point with band energies, 4 runs (10 atoms): from 7 s (4×4×4 k-mesh, bands at 15 k-points) to 13 s (4×4×4 k-mesh, bands at 55 k-points) on 4 vCPUs, summing to 40 s.", "Our DFT code, HSE06 single point with band energies (10 atoms, 4×4×4 k-mesh, bands at 3 k-points): 64 s on 16 vCPUs (AMD EPYC).", "Our DFT code, r²SCAN DFPT Γ-point phonons, permittivity and Born charges with their ground state (10 atoms, 4×4×4 k-mesh, 6×6×6 k-mesh for the density and further k-points of its own for the field's response): 80 s on 16 vCPUs (AMD EPYC).", "pydefect, finite-size charge corrections, 24 runs: 2 to 4 s each on 4 vCPUs (AMD EPYC), summing to 79 s.", "Its runs, timed or not, include those on the perfect crystal, and the semilocal search for the defect's structures."]}}